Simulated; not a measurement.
{"formula": "SnNb2O6", "space_group": "C2/c", "property": "the gap and the moments in a hybrid functional", "method": {"name": "a hybrid functional, starting from the crystal as relaxed in r²SCAN", "program": "dft", "settings": {"hybrid": "r2SCANh"}, "run_in": "r²SCANh", "as_run": ["The DFT code calculated the crystal as relaxed in r²SCAN, with no atom moved, in r²SCANh, which has 10% exact exchange at every range, with the rest of exchange and correlation from r²SCAN."], "in_general": "Bands and any moments are made self-consistent in the hybrid from the ground state's magnetic order, with atoms held and without spin–orbit coupling. The less a crystal screens, the more exact exchange it needs. In our tests against 125 nonmagnetic solids' measured gaps, HSE06 was mostly nearer where PBE0 gave under 5 eV, which averaged 0.5 too wide. PBE0 was nearer above. Beyond 6.5 eV both fell short. The DFT code gives the levels and the moments, and our own scripts find the band edges among them."}, "notes": ["The DFT code calculated the crystal as relaxed in r²SCAN, with no atom moved, in r²SCANh, which has 10% exact exchange at every range, with the rest of exchange and correlation from r²SCAN."], "values": {"band_gap_by_r²SCANh_in_eV": 2.49}, "structure": {"cell": {"a": 17.168, "b": 4.892, "c": 5.586, "beta": 91.4}, "sites": [["Sn", "4e", 0, 0.2273, 0.25], ["Nb", "8f", 0.1699, 0.2407, 0.6749], ["O", "8f", 0.0729, 0.0804, 0.5931], ["O", "8f", 0.1435, 0.4605, 0.9267], ["O", "8f", 0.2192, 0.0607, 0.3508]], "relaxed_in": "r²SCAN", "starting_structure": "a measured one from the Crystallography Open Database"}, "notes_on_the_results": {"notes": ["Band gap (r²SCANh): 2.49 eV, indirect, from the zone-boundary point k = (1, 0, 0) to a point near k = (0.98, 0.27, −0.14). The least direct gap is 2.61 eV, at a point near k = (0.99, 0.21, 0.05). r²SCAN's own gap is 1.93 eV, and its least direct gap is 2.04 eV. Here k is in the reciprocal axes of the conventional cell."]}, "run_times": {"this_calculation": ["r²SCANh single point with band energies (18 atoms, 36 k-points, bands at 6 k-points): 59 s on 16 vCPUs (Intel Xeon)."]}}